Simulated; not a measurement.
{"formula": "Cr5MnSi2", "space_group": "P-4m2", "property": "optical response and colour of a metal", "method": {"name": "r²SCAN", "program": "dft", "known_error": "In our tests on 21 metals, its reflectance near 633 nm missed the measured one by 4 percentage points in the median, but by 19 to 28 in copper, TiN and AuAl₂, and in an earlier test by 38 in VN."}, "notes": ["The spectrum is that of independent particles, without local fields or spin–orbit coupling. The free electrons' damping isn't calculated, but taken as 0.1 eV. The transitions between bands are smeared by 0.1 eV, and their lifetimes, which would smooth peaks and dips, are left out.", "A reflectance is a flat surface's at normal incidence, and the colour is that of its mirror reflection in daylight. They and ε are means over polarisations. The film is free-standing and has that mean ε, and the sunlight is AM1.5G. The sphere is far smaller than the wavelength, and a value for a range is a mean over photon energy.", "These are the figures of the magnetic order that is given, and can change much with that order. The plasma energy and colour can be far off if the moments are false. Its magnetic order, with its orbitals, has less symmetry than the structure, and so adds to any difference between polarisations. Domains, or warmth, would average that part out.", "The lowest plasmon is taken as the first energy at which ε₁ rises through zero with an ε₂ under 2, or under 5 if that zero is sharp. The strongest peak of energy loss can lie far higher. Over 8 eV ε₁ often grazes zero, so the plasmon can be many eV wide, and another zero could have counted. Its energy hasn't been tested against measurement.", "The remaining notes are on the crystal's structure and ground state.", "r²SCAN puts the magnetic metals Cr, Fe and Co too low in energy beside many of their compounds, so one that has been made can seem unstable, most of all where that element is among its competing phases.", "r²SCAN can give a metal moments that are too large, or that the real one lacks, and can choose the wrong order."], "caution": "The crystal's structure or ground state is in some doubt; see the notes after the results.", "values": {"unscreened_plasma_energy_of_free_electrons_eV": 3.76, "polarisation_of_plasmon_and_onset": "along c", "lowest_plasmon_eV": 21.65, "interband_onset_eV": null, "reflectance_percent": {"450 nm": 59, "550 nm": 59, "633 nm": 61, "650 nm": 61}, "permittivity_at_633_nm": {"ε1": 2.3, "ε2": 34}, "interband_ε2": {"0.5 eV": 49, "0.75 eV": 43, "1 eV": 38, "1.25 eV": 39, "1.5 eV": 36, "2 eV": 32, "3 eV": 22, "5 eV": 10}, "colour_CIELAB": {"L*": 81, "a*": 0, "b*": 0, "C*": 1}, "sunlight_absorbed_by_an_opaque_piece_percent": 39, "daylight_through_a_10_nm_film_percent": 14, "width_of_hyperbolic_range_eV": null, "absorption_of_a_small_sphere_in_water_um2_per_um3": {"400 to 700 nm": 9.5, "700 to 1350 nm": 3.3}, "mean_interband_ε2_from_800_to_2500_nm": 40}, "structure": {"cell": {"a": 4.516, "c": 4.537}, "sites": [["Cr", "1a", 0, 0, 0], ["Cr", "4k", 0.2489, 0.5, 0.2476], ["Mn", "1d", 0, 0, 0.5], ["Si", "2g", 0, 0.5, 0.7473]], "relaxed_in": "r²SCAN", "starting_structure": "a guess, made by putting other elements into another crystal's structure, and relaxing or resizing it with learned potentials"}, "ground_state": {"method": "r²SCAN", "program": "dft", "energy_above_hull_meV_per_atom": 41, "magnetic_order": "ferrimagnetic"}, "notes_on_the_results": {"notes": ["The free electrons' plasma energy is 3.76 eV (3.6 across c and 4.1 along c). The plasmon is given for light polarised along c, where the crystal conducts best. That polarisation's ε₁ first rises through zero at 0.72 eV, but with an ε₂ of 43 that is too damped to count as a plasmon. The lowest zero that is sharp, or has little loss, is the plasmon at 21.65 eV.", "For light polarised along c, the ε₂ of the transitions between bands is already over 1 at 0.3 eV, the lowest energy that is looked at, so no onset is given. A clear window, in which it stays under 1 just above the plasmon, is looked for only where the plasmon lies under 5 eV.", "At 633 nm, by axis, ε is 3.1 + 34i across c and 0.78 + 33i along c. Depending on the polarisation, the reflectance runs from 56 to 63%, a contrast of 7 points.", "The absorption of a small sphere of it in water has no strong, clear peak between 0.5 and 5 eV, but rises to 53 μm² per μm³ by 5 eV. The sphere's plasmon needs ε₁ near −3.5 and a small ε₂.", "From 1.91 eV to 2.70 eV, ε₁ is negative for one polarisation and positive for another, and that is the widest of several such stretches. But to count as hyperbolic it has to be larger in size than ε₂ in both, and no such range is 0.05 eV wide. Within that stretch it comes nearest at 2.55 eV, where ε is −0.93 + 28i across c and 0.30 + 26i along c.", "The order of its spins splits polarisations that the structure makes alike, so its contrast between polarisations and any hyperbolic range may owe something to that order, and aren't given as values.", "The remaining notes are on the crystal's structure and ground state.", "In its magnetic order, a distortion strains the crystal by up to 0.2% and shifts atoms by up to 0.02 Å, which is averaged out in the structure that is given."]}, "run_times": {"this_property": ["r²SCAN single point with independent-particle optics (8 atoms, 1,008 k-points, 252-point k-mesh for the optics, 109 bands, k·p interpolation between the k-points, spin-polarised): 83 s on 16 vCPUs (AMD EPYC)."]}}